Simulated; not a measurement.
{"material": "amorphous As₃₉Ge₂₄Se₃₇", "family": "selector and phase-change alloys", "design": {"base": "Ge", "second": "Se", "second_percent": 37, "third": "As", "third_percent": 39, "fourth": null, "fourth_percent": 0}, "nominal_atomic_percent": {"As": 39.0, "Ge": 24.0, "Se": 37.0}, "method": "One cell of this glass, which learned potentials quenched from the melt and DFT then relaxed. One cell's values scatter about the glass's. The melts were cooled under a load, which was chosen to bring six trial glasses near their measured densities. So fast a quench leaves more disorder than a real glass has, and the composition may really crystallise or unmix. VASP then calculated the cells in r²SCAN+rVV10 at one k-point, without spin. A cell counts as relaxed if no force is over 0.15 eV/Å. A learned potential proposes how the ions follow a strain or a field, and directions in which it slides are pinned. That can leave one cell's modulus a fifth too high. The moduli are Voigt's averages, an upper bound. Neighbours are counted within 0.4 Å of the sum of their covalent radii but not across four-membered rings, and their means are over the atoms. The mean bond length averages each kind of bond's median. The formation energy is from the elements' crystals and molecules, whose runs had their own cutoff and k-meshes, with no correction. The electrons' responses are plain r²SCAN's. The spectrum is of independent electrons on a finer mesh, with the empty bands raised by HSE06's shift. Tauc's line is fitted where α is 100,000 to 400,000 per cm. The index is at 1550 nm, from that spectrum alone. The index leaves out the defects' absorption, below the Tauc gap or under 0.25 eV in r²SCAN. A nearly gapless cell's index can be a fifth from the others'.", "check_against_measurements": {"summary": "Against measurements on chalcogenide films and glasses, this method's mean error, and its root-mean-square error in a change, were: density 3% low and 4% (32 cases, and 1 with no value); Young's modulus 14% low and 20% (32 cases); index 7% high and 11% (18 cases); dielectric constant κ 4% high and 24% (8 cases, and 2 with no value); Tauc gap 22% low and 29% (27 cases). Over amorphous materials of all sorts, they were 1% high and 2% for 50 bond lengths, and 1% high and 13% for 53 coordination numbers. Between like materials the Tauc gap did no better than predicting no change. There were too few cases to judge dielectric constant κ. No formation energy or thermal conductivity was compared.", "properties": {"density": {"bar": "met", "least_change_taken_as_resolved": "10%"}, "Young's modulus": {"bar": "missed, with an error in a change of 20%, against a bar of 13% and 44% for predicting no change", "least_change_taken_as_resolved": "22%"}, "refractive index": {"bar": "missed, with an error in a change of 11%, against a bar of 3.5% and 22% for predicting no change", "least_change_taken_as_resolved": "13%"}, "mean bond length": {"bar": "missed, with an error in a change of 2.7% among films, against a bar of 2% and 22% for predicting no change", "least_change_taken_as_resolved": "4%"}, "mean coordination number": {"bar": "missed, with an error in a change of 13% (15% among films), against a bar of 10% and 69% for predicting no change", "least_change_taken_as_resolved": "17%"}}, "failed": {"Tauc gap, between like materials": "an error in a change of 29%, against a bar of 9% and 24% for predicting no change"}}, "atoms_in_the_cell": {"As": 38, "Ge": 24, "Se": 36}, "density_g_per_cm3": 4.618, "youngs_modulus_gpa": 25.56, "mean_coordination": 2.878, "mean_bond_length_angstrom": 2.442, "formation_energy_ev_per_atom": -0.05, "static_dielectric_constant": 13.726, "refractive_index": 3.357, "tauc_gap_ev": 0.953, "bulk_modulus_gpa": 20.882, "shear_modulus_gpa": 9.861, "electronic_dielectric_constant": 9.956, "hse06_gap_between_levels_at_gamma_ev": 0.744, "failures": [], "structure_from_the_learned_potential": {"cubic_cell_side_angstrom": 13.871, "positions_angstrom": {"As": [[4.957, 12.254, 8.13], [1.327, 8.772, 10.538], [0.484, 3.24, 7.021], [6.005, 1.733, 0.999], [8.471, 4.301, 12.541], [3.039, 4.19, 13.26], [10.978, 4.701, 10.283], [6.79, 6.432, 1.606], [7.387, 0.797, 12.923], [5.327, 4.963, 12.723], [9.511, 9.515, 11.043], [3.216, 4.87, 1.77], [12.277, 10.778, 8.652], [0.08, 11.656, 1.741], [9.614, 3.001, 7.095], [3.203, 6.046, 8.696], [3.956, 9.062, 6.048], [13.069, 13.091, 3.559], [11.84, 1.045, 2.408], [3.747, 11.333, 5.131], [6.158, 8.715, 11.213], [7.86, 2.416, 11.065], [5.913, 9.54, 13.568], [6.05, 11.879, 5.866], [13.422, 5.198, 10.009], [13.113, 5.303, 7.575], [1.963, 10.404, 8.807], [8.257, 5.658, 10.493], [4.333, 1.487, 10.913], [8.196, 7.591, 11.958], [13.417, 2.302, 0.999], [9.15, 6.152, 5.071], [4.389, 9.838, 8.4], [7.113, 12.527, 9.304], [13.317, 1.665, 8.599], [2.319, 6.532, 10.94], [10.939, 4.088, 12.638], [5.716, 3.512, 10.626]], "Ge": [[1.607, 9.057, 6.766], [0.865, 6.466, 3.721], [2.462, 3.627, 8.451], [4.051, 1.95, 13.347], [12.795, 10.098, 12.584], [12.963, 7.577, 10.316], [1.312, 6.613, 7.18], [5.371, 7.293, 3.58], [9.024, 6.212, 2.616], [10.814, 1.251, 5.786], [8.468, 10.467, 8.983], [6.997, 3.977, 1.954], [11.038, 1.629, 12.47], [6.718, 5.707, 5.047], [8.56, 8.519, 5.284], [5.293, 13.089, 2.373], [4.479, 7.116, 11.949], [8.014, 0.587, 3.372], [6.855, 12.327, 11.774], [11.061, 2.553, 9.049], [13.843, 9.831, 3.397], [11.738, 8.477, 3.501], [1.669, 1.376, 1.945], [6.018, 3.393, 8.044]], "Se": [[12.536, 6.497, 4.592], [9.493, 0.583, 0.139], [12.112, 7.799, 12.492], [3.409, 2.731, 2.88], [1.32, 9.951, 12.594], [10.471, 7.827, 1.599], [12.569, 0.089, 6.979], [1.364, 0.123, 3.929], [7.606, 12.378, 2.105], [11.876, 11.012, 0.695], [4.084, 10.946, 2.825], [1.871, 8.494, 3.056], [10.209, 11.693, 7.892], [8.644, 11.03, 12.708], [2.173, 2.45, 10.536], [5.765, 0.137, 4.766], [0.104, 10.575, 5.679], [6.966, 9.196, 3.69], [9.408, 3.924, 1.995], [11.609, 8.428, 8.581], [10.547, 9.798, 5.078], [10.46, 0.655, 10.381], [2.335, 5.515, 5.314], [0.836, 5.173, 1.761], [12.059, 11.621, 10.931], [6.472, 5.612, 7.461], [13.204, 0.792, 13.005], [4.067, 2.421, 7.158], [4.861, 11.638, 12.862], [6.392, 3.495, 4.25], [9.648, 13.323, 4.844], [7.552, 8.798, 7.534], [7.652, 1.719, 7.53], [3.886, 8.225, 0.095], [11.967, 2.613, 4.197], [2.616, 0.167, 0.119]]}}, "structure_relaxed_by_dft": {"cubic_cell_side_angstrom": 13.878, "positions_angstrom": {"As": [[4.969, 12.221, 8.111], [1.322, 8.733, 10.501], [0.464, 3.279, 6.927], [6.026, 1.666, 0.993], [8.457, 4.271, 12.522], [3.143, 4.195, 13.252], [10.999, 4.802, 10.201], [6.815, 6.406, 1.538], [7.389, 0.808, 12.896], [5.473, 4.99, 12.542], [9.474, 9.459, 11.08], [3.432, 4.834, 1.757], [12.254, 10.768, 8.746], [0.099, 11.693, 1.765], [9.564, 3.011, 7.062], [3.2, 6.029, 8.668], [4.003, 9.049, 6.013], [13.076, 13.13, 3.584], [11.822, 1.075, 2.438], [3.789, 11.356, 5.169], [6.11, 8.844, 11.325], [7.883, 2.395, 11.006], [5.875, 9.537, 13.709], [6.134, 11.852, 5.845], [13.491, 5.141, 9.99], [13.119, 5.325, 7.549], [2.003, 10.377, 8.793], [8.006, 5.696, 10.573], [4.245, 1.384, 10.888], [8.117, 7.619, 12.037], [13.368, 2.386, 1.063], [9.131, 6.127, 5.06], [4.421, 9.776, 8.392], [7.067, 12.511, 9.4], [13.292, 1.706, 8.544], [2.333, 6.527, 10.938], [10.968, 4.152, 12.545], [5.66, 3.401, 10.594]], "Ge": [[1.632, 9.058, 6.728], [0.929, 6.461, 3.674], [2.429, 3.624, 8.45], [4.065, 1.932, 13.329], [12.83, 10.092, 12.62], [12.978, 7.523, 10.347], [1.305, 6.631, 7.147], [5.387, 7.29, 3.504], [9.028, 6.24, 2.594], [10.76, 1.261, 5.784], [8.431, 10.448, 9.046], [7.046, 3.946, 1.915], [11.049, 1.702, 12.441], [6.686, 5.685, 5.014], [8.582, 8.496, 5.328], [5.262, 13.068, 2.274], [4.486, 7.154, 11.929], [7.959, 0.573, 3.317], [6.79, 12.324, 11.886], [11.059, 2.626, 9.02], [13.853, 9.862, 3.421], [11.76, 8.504, 3.527], [1.647, 1.427, 1.943], [6.001, 3.337, 8.021]], "Se": [[12.576, 6.438, 4.475], [9.518, 0.578, 0.069], [12.144, 7.796, 12.539], [3.477, 2.669, 2.874], [1.341, 9.921, 12.567], [10.458, 7.92, 1.63], [12.481, 0.086, 7.005], [1.353, 0.166, 3.941], [7.605, 12.356, 2.028], [11.903, 11.016, 0.722], [3.968, 10.973, 2.821], [1.888, 8.548, 3.08], [10.187, 11.684, 7.966], [8.649, 11.034, 12.726], [2.119, 2.495, 10.552], [5.736, 0.116, 4.716], [0.161, 10.638, 5.695], [6.992, 9.189, 3.743], [9.468, 3.945, 1.978], [11.61, 8.406, 8.622], [10.601, 9.747, 5.204], [10.452, 0.733, 10.344], [2.394, 5.532, 5.297], [1.067, 5.232, 1.658], [11.987, 11.614, 11.026], [6.428, 5.557, 7.458], [13.207, 0.874, 13.05], [4.031, 2.323, 7.215], [4.812, 11.679, 13.105], [6.452, 3.454, 4.232], [9.608, 13.347, 4.814], [7.509, 8.809, 7.558], [7.636, 1.651, 7.533], [3.868, 8.132, 0.144], [12.006, 2.624, 4.257], [2.519, 0.21, 0.085]]}}, "run_times": ["melt and quench on a learned NEP in LAMMPS, and an anneal on PET-MAD-S 1.6, 6 runs (97 to 102 atoms): 843 to 1,295 s each on 4 vCPUs (AMD EPYC, Intel Xeon).", "r²SCAN+rVV10 relaxation in VASP, 6 runs (97 to 102 atoms): 430 to 1,027 s each on 16 vCPUs (AMD EPYC, Intel Xeon).", "r²SCAN response to a field in VASP, 3 runs (97 to 98 atoms): 1,276 to 2,169 s each on 16 vCPUs (AMD EPYC, Intel Xeon).", "r²SCAN+rVV10 force constants in VASP, 3 runs (97 to 98 atoms): 602 to 749 s each on 16 vCPUs (AMD EPYC).", "r²SCAN+rVV10 elastic constants in VASP, 6 runs (97 to 102 atoms): 624 to 915 s each on 16 vCPUs (AMD EPYC, Intel Xeon).", "HSE06 levels in VASP, 4 runs (97 to 102 atoms): 124 to 239 s each on 16 vCPUs (AMD EPYC).", "r²SCAN optical spectrum in VASP, 4 runs (97 to 102 atoms): 379 to 836 s each on 16 vCPUs (AMD EPYC).", "r²SCAN response to a field in VASP, with no result: 61 s on 16 vCPUs (Intel Xeon)."]}